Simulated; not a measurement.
{"material": "amorphous SiO₂/largely crystalline HfO₂ with an oxide layer of 75% Th and 25% Mg", "family": "dipole layers between amorphous silica and largely crystalline hafnia", "design": {"dopant": "Th", "codopant": "Mg", "share": 25}, "added_cations_1e14_per_cm2": {"Mg": 1.81, "Th": 5.44}, "method": "Learned potentials made this structure. NEP89 quenched the two films, and PET-MAD relaxed them, and then, with every mass set to 25 u, melted the middle of the stack at 5000 K, held it at 3200 K for 4.5 ps, cooled it to 1400 K in 9 ps and then to 100 K, and relaxed it. r²SCAN at 500 eV (PAW, Γ point, dipole correction) then relaxed it for up to 12 steps, towards 0.12 eV/Å. Atoms tagged 0 stayed where the potentials put them, and those tagged 2 moved as one body. The undoped stacks' and crystalline oxides' values were calculated beforehand in the DFT code, with the same PAW files. A threshold shift is the vacuum step of a blank, which is the same stack with a layer of HfO₂, less this stack's.", "check_against_measurements": "This method missed its check: for six elements, differences between mean shifts were 0.32 V off, where 0.25 was allowed and predicting no change gives 0.44. That supports a large change's direction, and not its size. The other quantities are unchecked. No measured shift was compared for Th.", "limits": "There is no silicon channel, gate metal or fixed charge, and the layer was put at the interface by hand. The potentials have no explicit long-range electrostatics. PET-MAD's energies favour large dipoles more than r²SCAN's do, so it probably exaggerates differences between layers. The slab's free faces can set its gap. The melt's height is fixed by an assumed volume for each oxide, which the added thickness mostly repeats.", "note": "This is one small glass. Its step scatters from glass to glass by 0.6 to 1.2 V, depending on the layer, so only the mean of many is a prediction. A state's shares are as the DFT code divides it among the atoms, and another division would give other shares.", "zero_of_the_shifts": "The blank only adds HfO₂ to HfO₂, which should shift nothing, yet its vacuum step lies 0.26 ± 0.05 V from that of the stack with no layer, for an unknown cause. So the zero of these shifts is unsure by about that much, and those from the blank were mostly more negative than the measured ones.", "threshold_shift_of_all_cells_V": {"mean": -0.426, "standard_error": 0.066, "cells": 126, "mean_from_the_stack_with_no_layer": -0.151}, "r2SCAN": {"vacuum_step_hafnia_less_silica_eV": -0.877, "slab_gap_eV": 4.017, "highest_filled_state_shares": {"O": 0.95, "Si": 0.0, "Hf": 0.05, "Mg": 0.0, "Th": 0.0}, "lowest_empty_state_shares": {"O": 0.46, "Si": 0.02, "Hf": 0.21, "Mg": 0.01, "Th": 0.31}, "threshold_shift_V": 0.08, "largest_force_left_eV_per_angstrom": 0.311, "dopants": {"Mg": {"effective_coordination_number": 4.77, "oxygen_bond_angstrom": 2.06, "share_of_its_oxygens_on_Si": 0.7, "share_of_its_oxygens_on_Hf": 0.5}, "Th": {"effective_coordination_number": 5.82, "oxygen_bond_angstrom": 2.34, "share_of_its_oxygens_on_Si": 0.46, "share_of_its_oxygens_on_Hf": 0.69}}, "Si_O_Si_bridges": 38, "oxygens_on_one_Si": 20, "O_O_bonds": 0}, "structure_from_the_learned_potentials": {"cell_angstrom": [10.5, 10.5, 29.0], "elements": "O Si O O Si O O O Si O O O Si Si O O Si O O Si Si Si O O O O O O O Si Si O O Si O Si Si O Si O O O O O O O Si O O Si O Si O Si O Si O O O Si O O O Si O O Si Si O O O O O O Hf O O Hf O Hf O Hf O O Hf O O O O O O Hf O O Hf Hf O O Hf O Hf O O O O O O Hf Hf Hf O Hf O Hf Hf O Hf O O O O Hf O O O Hf Hf O O Hf O O O Hf O O Hf O O O Hf O O O O Mg O Th O O O O Th O O Mg Th O Th Th Th O O O O O", "tags": "1110100111100111100000000110110111001101000010001111101001101001000010112221222212112121221121211111221121111122211211221122122112221211122212211111111111111111111111", "positions_angstrom": [[2.148, 6.747, 14.609], [9.178, 10.313, 16.893], [5.982, 6.233, 8.914], [5.727, 4.44, 7.172], [4.324, 8.049, 11.489], [9.86, 3.636, 5.772], [4.069, 10.345, 7.511], [7.734, 7.541, 10.264], [0.778, 1.297, 11.581], [6.825, 4.159, 9.732], [2.973, 7.287, 12.082], [3.89, 1.062, 5.168], [5.192, 7.603, 5.956], [8.813, 10.004, 11.97], [1.204, 7.111, 10.189], [3.218, 5.771, 9.024], [1.592, 5.929, 9.091], [2.062, 2.992, 5.521], [9.553, 6.292, 5.93], [6.739, 4.906, 8.33], [4.602, 10.347, 5.966], [10.162, 10.208, 6.398], [0.714, 2.523, 7.708], [4.682, 3.587, 5.084], [3.867, 2.398, 7.427], [6.602, 7.149, 16.027], [10.153, 0.41, 12.374], [0.279, 1.008, 5.601], [8.952, 2.156, 9.269], [8.431, 8.586, 9.273], [3.622, 2.554, 5.807], [0.993, 4.553, 9.723], [8.281, 8.91, 13.023], [5.894, 5.691, 16.188], [6.201, 0.14, 6.133], [4.479, 6.776, 8.8], [0.796, 7.679, 14.415], [0.768, 1.182, 9.993], [4.22, 1.172, 8.453], [2.195, 0.754, 12.205], [7.399, 4.626, 5.196], [4.439, 8.884, 5.258], [8.222, 4.952, 7.643], [5.248, 6.187, 5.162], [5.726, 1.447, 8.998], [1.017, 6.368, 7.638], [5.783, 4.693, 5.58], [9.318, 7.638, 8.266], [10.025, 7.098, 15.228], [1.395, 6.932, 11.789], [4.322, 9.649, 11.819], [3.694, 0.659, 11.515], [10.377, 10.464, 20.097], [8.778, 4.847, 6.097], [7.53, 0.552, 12.121], [7.301, 9.563, 6.636], [8.658, 9.953, 5.857], [0.629, 2.876, 11.92], [3.468, 0.935, 9.912], [10.303, 7.266, 7.022], [4.709, 1.653, 12.299], [10.142, 0.188, 7.952], [4.367, 7.405, 7.327], [0.282, 4.298, 11.192], [7.586, 9.566, 8.238], [0.325, 8.695, 6.368], [10.347, 1.604, 8.72], [0.586, 2.57, 6.093], [9.208, 4.491, 11.096], [6.732, 8.081, 6.233], [9.069, 9.632, 10.398], [4.345, 7.956, 9.893], [8.831, 9.42, 21.901], [5.332, 6.698, 22.101], [1.832, 8.172, 23.486], [6.919, 5.58, 20.349], [3.574, 1.776, 23.91], [0.078, 0.335, 22.38], [5.325, 4.168, 21.904], [0.078, 5.584, 22.387], [1.451, 4.15, 18.453], [5.334, 8.171, 23.491], [3.551, 5.56, 20.131], [8.091, 9.595, 15.841], [7.08, 0.334, 22.388], [1.802, 1.482, 18.533], [7.077, 1.773, 23.915], [6.648, 2.896, 19.332], [0.082, 9.467, 23.854], [1.83, 6.697, 22.099], [6.366, 4.411, 15.233], [8.914, 1.652, 19.765], [1.828, 1.448, 22.094], [0.07, 2.499, 20.458], [8.826, 2.92, 23.491], [1.897, 10.044, 19.528], [2.979, 9.797, 17.857], [4.8, 8.602, 14.491], [3.365, 1.41, 17.04], [2.466, 6.324, 17.285], [1.826, 2.919, 23.488], [7.085, 9.467, 23.864], [6.216, 1.607, 14.89], [9.151, 2.971, 18.245], [3.581, 7.027, 23.91], [7.166, 0.545, 20.324], [8.299, 0.677, 17.939], [5.354, 1.295, 19.754], [1.89, 2.99, 19.988], [9.354, 5.022, 15.047], [0.078, 1.772, 23.911], [3.579, 5.584, 22.385], [8.83, 6.698, 22.1], [0.154, 2.842, 16.866], [1.881, 6.139, 19.17], [8.828, 1.45, 22.098], [5.304, 3.09, 13.782], [8.408, 5.696, 13.489], [3.584, 9.47, 23.862], [0.083, 7.025, 23.915], [3.617, 0.247, 20.297], [5.46, 4.599, 19.69], [5.337, 9.418, 21.905], [5.33, 1.446, 22.101], [3.359, 0.221, 15.48], [8.832, 8.171, 23.488], [7.079, 5.583, 22.389], [0.102, 6.032, 20.199], [0.708, 4.534, 15.754], [3.579, 0.334, 22.384], [7.069, 4.216, 23.865], [1.836, 9.419, 21.901], [3.714, 4.339, 13.994], [5.326, 2.922, 23.49], [4.06, 3.311, 16.635], [8.554, 5.539, 16.713], [8.445, 7.544, 16.712], [8.82, 4.17, 21.907], [7.083, 7.024, 23.916], [1.826, 4.168, 21.905], [2.781, 4.65, 15.871], [0.071, 4.216, 23.861], [3.574, 4.219, 23.862], [10.319, 0.787, 16.257], [4.39, 6.1, 15.695], [4.007, 6.398, 13.693], [1.284, 9.086, 15.029], [6.491, 9.899, 14.118], [5.293, 1.118, 17.778], [1.86, 2.318, 15.855], [7.974, 7.553, 18.604], [5.403, 7.123, 12.268], [9.486, 8.044, 19.944], [9.83, 8.981, 17.573], [1.374, 8.121, 19.323], [1.414, 0.532, 14.961], [7.12, 2.13, 10.509], [6.464, 3.712, 12.364], [7.418, 5.836, 11.619], [7.053, 2.812, 16.986], [3.287, 8.416, 16.13], [1.03, 5.397, 12.17], [9.023, 3.083, 15.62], [4.01, 2.859, 19.838], [5.911, 5.011, 17.685], [0.528, 7.849, 12.794]]}, "structure_after_r2SCAN": {"cell_angstrom": [10.5, 10.5, 29.0], "elements": "O Si O O Si O O O Si O O O Si Si O O Si O O Si Si Si O O O O O O O Si Si O O Si O Si Si O Si O O O O O O O Si O O Si O Si O Si O Si O O O Si O O O Si O O Si Si O O O O O O Hf O O Hf O Hf O Hf O O Hf O O O O O O Hf O O Hf Hf O O Hf O Hf O O O O O O Hf Hf Hf O Hf O Hf Hf O Hf O O O O Hf O O O Hf Hf O O Hf O O O Hf O O Hf O O O Hf O O O O Mg O Th O O O O Th O O Mg Th O Th Th Th O O O O O", "tags": "1110100111100111100000000110110111001101000010001111101001101001000010112221222212112121221121211111221121111122211211221122122112221211122212211111111111111111111111", "positions_angstrom": [[2.44, 6.879, 14.43], [9.754, 10.512, 16.544], [5.976, 6.22, 8.928], [5.727, 4.44, 7.172], [4.374, 8.089, 11.383], [9.86, 3.636, 5.772], [4.069, 10.345, 7.511], [7.706, 7.602, 10.256], [0.833, 1.384, 11.556], [6.853, 4.159, 9.711], [3.061, 7.213, 11.892], [3.89, 1.062, 5.168], [5.192, 7.603, 5.956], [8.948, 9.989, 11.884], [1.182, 7.148, 10.12], [3.228, 5.778, 9.047], [1.603, 5.943, 9.078], [2.062, 2.992, 5.521], [9.553, 6.292, 5.93], [6.739, 4.906, 8.33], [4.602, 10.347, 5.966], [10.162, 10.208, 6.398], [0.714, 2.523, 7.708], [4.682, 3.587, 5.084], [3.867, 2.398, 7.427], [6.886, 7.433, 15.912], [10.206, 0.485, 12.293], [0.279, 1.008, 5.601], [8.958, 2.125, 9.295], [8.452, 8.597, 9.261], [3.622, 2.554, 5.807], [1.025, 4.573, 9.732], [8.502, 8.962, 13.032], [6.287, 5.907, 15.895], [6.201, 0.14, 6.133], [4.479, 6.776, 8.8], [1.169, 7.901, 14.276], [0.83, 1.243, 9.975], [4.22, 1.172, 8.453], [2.261, 0.871, 12.269], [7.399, 4.626, 5.196], [4.439, 8.884, 5.258], [8.222, 4.952, 7.643], [5.248, 6.187, 5.162], [5.723, 1.44, 8.992], [1.017, 6.368, 7.638], [5.783, 4.693, 5.58], [9.318, 7.638, 8.266], [10.415, 7.318, 15.109], [1.446, 6.997, 11.702], [4.283, 9.671, 11.76], [3.755, 0.71, 11.504], [11.277, 10.532, 19.848], [8.778, 4.847, 6.097], [7.585, 0.439, 11.961], [7.301, 9.563, 6.636], [8.658, 9.953, 5.857], [0.716, 2.955, 11.926], [3.459, 0.986, 9.92], [10.303, 7.266, 7.022], [4.813, 1.675, 12.262], [10.142, 0.188, 7.952], [4.367, 7.405, 7.327], [0.289, 4.345, 11.181], [7.586, 9.566, 8.238], [0.325, 8.695, 6.368], [10.347, 1.604, 8.72], [0.586, 2.57, 6.093], [9.217, 4.443, 11.056], [6.732, 8.081, 6.233], [9.242, 9.569, 10.341], [4.384, 8.046, 9.789], [9.637, 9.576, 21.554], [6.138, 6.853, 21.753], [2.638, 8.328, 23.139], [7.725, 5.722, 20.007], [4.38, 1.932, 23.563], [0.884, 0.491, 22.033], [6.131, 4.324, 21.556], [0.884, 5.74, 22.04], [2.49, 4.311, 18.135], [6.14, 8.327, 23.144], [4.39, 5.815, 19.845], [8.475, 9.813, 15.738], [7.886, 0.489, 22.04], [2.613, 1.543, 18.313], [7.884, 1.929, 23.568], [7.433, 3.09, 18.984], [0.888, 9.623, 23.506], [2.636, 6.853, 21.751], [6.765, 4.684, 14.882], [9.489, 2.205, 19.403], [2.634, 1.604, 21.747], [0.807, 2.679, 20.031], [9.632, 3.076, 23.144], [2.713, 10.155, 19.266], [3.794, 9.964, 17.53], [5.078, 8.646, 14.244], [4.025, 1.487, 16.709], [2.946, 6.495, 17.017], [2.632, 3.075, 23.14], [7.891, 9.623, 23.516], [6.696, 1.769, 14.68], [9.856, 3.456, 17.874], [4.387, 7.183, 23.563], [7.967, 0.767, 19.966], [9.164, 1.109, 17.593], [6.121, 1.466, 19.43], [2.673, 3.075, 19.64], [9.761, 5.278, 14.727], [0.884, 1.928, 23.564], [4.386, 5.74, 22.038], [9.637, 6.854, 21.752], [0.466, 2.888, 16.341], [2.636, 6.284, 18.96], [9.634, 1.606, 21.751], [5.399, 3.139, 13.793], [8.761, 6.016, 13.261], [4.39, 9.625, 23.514], [0.889, 7.181, 23.567], [4.457, 0.378, 19.976], [6.213, 4.79, 19.41], [6.143, 9.574, 21.558], [6.136, 1.602, 21.754], [3.969, 0.442, 15.071], [9.639, 8.327, 23.141], [7.885, 5.739, 22.041], [0.867, 6.182, 19.88], [1.103, 4.651, 15.486], [4.385, 0.49, 22.037], [7.875, 4.371, 23.518], [2.642, 9.574, 21.553], [3.816, 4.416, 13.806], [6.132, 3.077, 23.142], [4.812, 3.282, 15.969], [8.802, 5.732, 16.328], [8.809, 7.759, 16.492], [9.626, 4.326, 21.56], [7.889, 7.179, 23.568], [2.632, 4.324, 21.557], [3.146, 4.695, 15.778], [0.877, 4.371, 23.514], [4.381, 4.374, 23.514], [10.818, 0.897, 15.649], [4.753, 6.172, 15.413], [4.146, 6.364, 13.468], [1.78, 9.274, 14.839], [6.744, 10.011, 14.07], [5.982, 1.328, 17.456], [2.419, 2.523, 15.764], [8.587, 7.791, 18.398], [5.473, 7.138, 12.094], [10.265, 8.29, 19.585], [10.393, 9.198, 17.256], [2.139, 8.27, 18.933], [2.054, 0.689, 14.502], [7.1, 2.156, 10.54], [6.508, 3.762, 12.296], [7.453, 5.838, 11.578], [7.473, 3.069, 16.537], [3.712, 8.431, 15.928], [0.949, 5.511, 12.167], [9.387, 3.281, 15.157], [4.808, 3.037, 19.544], [6.297, 5.17, 17.375], [0.768, 8.072, 12.689]]}, "run_times": ["melt and quench of 2 cells with the learned potential PET-MAD, 64 runs (166 atoms): 3,061 to 6,061 s each on 4 vCPUs (AMD EPYC, Intel Xeon).", "r²SCAN relaxation, 127 runs (166 atoms): 162 to 914 s each on 16 vCPUs (AMD EPYC, Intel Xeon).", "HSE06 single point, 4 runs (166 atoms): 492 to 948 s each on 16 vCPUs (AMD EPYC, Intel Xeon)."]}